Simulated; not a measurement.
{"material": "Hf0.5Zr0.5O2 with Gd on 6.25% of the cation sites and compensating vacancies on 1.56% of the O sites, as a (111) film at -2% biaxial strain", "series": ["Hf0.5Zr0.5O2 with 2 X on cation sites and 1 anion vacancy, in a cell of 32 formula units, as a (111) film at -2% strain: the element X changes", "Hf0.5Zr0.5O2 with 2 Gd on cation sites and 1 anion vacancy, in a cell of 32 formula units, as a (111) film: the strain changes", "Fluorite oxides with 2 Gd on cation sites and 1 anion vacancy, in a cell of 32 formula units, as a (111) film at -2% strain: the host changes", "Hf0.5Zr0.5O2 with 2n Gd on cation sites and n anion vacancies, in a cell of 32 formula units, as a (111) film at -2% strain: the number n changes"], "method": "Plane-wave PAW DFT in our DFT code, with static nuclei, in a neutral periodic cell of 32 formula units, Hf15Zr15Gd2O63. Structures were searched with the learned potential PET-MAD, which also proposed the steps, and relaxed on r²SCAN+rVV10's forces at the k-point (¼, ¼, ¼). Values in r²SCAN, PBEsol and LDA are each relaxed again in that functional, on its own lattice, and HSE06's are single points on the r²SCAN+rVV10 structures. Energies, gaps and charges are taken on four k-points that include Γ, after a search for lower electronic states, which also tries spin in the main method, and in the others if the gap is narrow. A gap is between the last filled and the first empty level there, a defect's included. The smooth cutoff is centred at 570 eV, or 510 eV in HSE06. The film is a bulk cell with no surfaces, whose plane is held at this strain from the same composition's stress-free polar phase (positive is tensile). It can stretch and shear out of that plane. The polar phase's long axis is a, its polar and spacer layers alternate along b, and its polar axis is c. Space groups are those of the pure oxides. The starting state was tested for a plateau by relaxing its atoms further, towards 0.001 eV/Å, and then its cell if they moved, and any fall of over 0.5 meV per formula unit was kept. The reversed states and any minimum on a route weren't tested so. The cations are in one fixed quasi-random arrangement. The 4f shell of Gd is held in the core. Coordinations are Hoppe's effective ones, with their weighted bond lengths. The dopants' and vacancies' sites aren't searched again in the reversed state, so it can differ in energy. Uniform reversal is a climbing elastic band on which the rows of anions along c are held in step, as is the ions' net shift along a and b. The atoms are otherwise free. A barrier is its top over the starting state. That top wasn't tested for a second unstable direction, so a lower way may lie beside it. The polarisation is half the charge that a reversal moves along c, by Berry phases. Those phases, and the images' and the reversed state's energies, are at (¼, ¼, ¼). The steepest slope is the field along c at which the band's own path would run downhill throughout. Nothing is relaxed in a field, so it only estimates the intrinsic coercive field. Real films switch by nuclei and moving walls, at lower fields. The free path holds no atoms, and its barrier depends on the cell's size. It was searched with PET-MAD, on which its way between the saddles rests. The other methods have only the saddle that is highest in the main one.", "known_errors": ["The checks against measurements give mean differences, for r²SCAN+rVV10 unless another method is named. Our marks were set beforehand. A value's is in brackets, and changes between compositions or stresses have to be within 50% of their size, with 80% going the right way.", "The polarisation by the tetragonal route, against spontaneous ones inferred from Y-doped HfO2 films: 12% off on 3 values (mark 20%). This met our marks.", "That polarisation, against √3 times the remanent one of (111) HfO2 films with Ce, Y or Zr: 2.1 times as large on 5 values (mark 20%); the changes are 46% off; 2 of 2 go the right way. This missed our marks. A remanent value counts only the part of a film that is polar and switches.", "The steepest slope of a uniform reversal's energy against its polarisation, on the route where it's least, against the coercive fields along c of (111) HfO2 films with Ce, Y or Zr: 7.7 times as large on 5 values (mark 50%). This missed our marks. Films switch by nuclei and moving walls.", "Barriers have no measured values. Other dopants weren't checked, nor the effects of vacancies or strain.", "VASP's r²SCAN+rVV10 differs by 4% on 22 barriers (of 74 meV per formula unit on average).", "In undoped crystals, on 24 barriers (of 106 meV per formula unit on average), the differences from the RPA are 5% for r²SCAN+rVV10, 7% for r²SCAN, 5% for PBEsol, 9% for LDA and 12% for HSE06.", "The free path is searched twice, the second time harder, and the lower sound one is kept. ", "Our DFT code warns that the Berry phases' mesh is coarse, but 2×2×4 k-points changed 15 polarisations by 0.3% at most.", "Another quasi-random arrangement of the dopants changed 48 uniform barriers by 11% on average, and 37 meV per formula unit at most."], "starting_state": {"r²SCAN+rVV10": {"a_b_c_A": [5.217, 5.026, 5.074], "angles_deg": [88.3, 88.5, 88.6], "volume_per_cation_site_A3": 33.23, "by_element": {"Gd": {"coordination": 6.4, "bond_A": 2.278, "bader_charge_e": 2.19}, "Hf": {"coordination": 6.7, "bond_A": 2.117, "bader_charge_e": 2.72}, "Zr": {"coordination": 6.6, "bond_A": 2.128, "bader_charge_e": 2.68}, "O": {"coordination": 3.4, "bond_A": 2.127, "bader_charge_e": -1.36}}, "mean_anion_shifts_from_fluorite_A": {"tetragonal_along_a": 0.338, "polar_along_c": 0.281, "antipolar_along_c": 0.275}, "mean_stress_in_the_plane_GPa": -7.9}, "gap_eV": {"r²SCAN+rVV10": 3.75, "HSE06": 4.84}}, "uniform_reversal": {"by the tetragonal structure": {"motion": "The threefold oxygens go back through their fluorite sites, and the same layers end polar.", "barrier_meV_per_formula_unit": {"r²SCAN+rVV10": 49.0, "r²SCAN": 47.1, "PBEsol": 44.5, "LDA": 41.3, "HSE06": 42.7}, "polarisation_uC_per_cm2": {"r²SCAN+rVV10": 51.8, "r²SCAN": 50.0, "PBEsol": 51.9, "LDA": 53.4}, "steepest_slope_as_a_field_there_and_back_MV_per_cm": {"r²SCAN+rVV10": [8.6, 6.9], "r²SCAN": [5.1, 6.3], "PBEsol": [8.3, 6.5], "LDA": [7.8, 6.2]}, "reversed_state's_energy_meV_per_formula_unit": {"r²SCAN+rVV10": 27.2, "r²SCAN": 27.1, "PBEsol": 24.6, "LDA": 24.1}, "r²SCAN+rVV10": {"band": "It began as a straight one by the undistorted tetragonal structure, since a band by way of the relaxed tetragonal minimum was higher.", "polarisation_normal_to_the_film_uC_per_cm2": 30.9, "anions'_mean_travel_against_the_cations_A": 0.555, "effective_charge_of_an_anion_over_that_travel_e": -1.96, "images": {"charge_switched_uC_per_cm2": [0.0, 6.3, 12.8, 20.7, 29.4, 39.1, 50.3, 60.9, 70.5, 78.6, 88.8, 96.8, 103.5], "energy_meV_per_formula_unit": [0.0, 5.1, 16.4, 26.7, 30.4, 26.7, 25.1, 34.6, 45.4, 49.0, 43.2, 32.2, 27.2], "largest_force_left_eV_per_A": 0.07}}, "top": {"r²SCAN+rVV10": {"a_b_c_A": [5.228, 5.06, 5.068], "angles_deg": [88.0, 88.4, 88.2], "volume_per_cation_site_A3": 33.47, "by_element": {"Gd": {"coordination": 6.7, "bond_A": 2.277, "bader_charge_e": 2.19}, "Hf": {"coordination": 6.4, "bond_A": 2.115, "bader_charge_e": 2.73}, "Zr": {"coordination": 6.5, "bond_A": 2.131, "bader_charge_e": 2.69}, "O": {"coordination": 3.3, "bond_A": 2.13, "bader_charge_e": -1.36}}, "mean_anion_shifts_from_fluorite_A": {"tetragonal_along_a": 0.285, "polar_along_c": -0.135, "antipolar_along_c": -0.109}, "mean_stress_in_the_plane_GPa": -6.3}, "gap_eV": {"r²SCAN+rVV10": 4.06, "HSE06": 5.17}}}, "with the layers changing roles": {"motion": "The spacer layers turn polar as the polar ones turn into spacers. Halfway is the Pbcn structure, or the tetragonal one where the antipolar shift vanishes.", "barrier_meV_per_formula_unit": {"r²SCAN+rVV10": 45.2, "r²SCAN": 43.8, "PBEsol": 42.0, "LDA": 39.5, "HSE06": 39.7}, "polarisation_uC_per_cm2": {"r²SCAN+rVV10": 52.8, "r²SCAN": 50.6, "PBEsol": 52.9, "LDA": 54.9}, "steepest_slope_as_a_field_there_and_back_MV_per_cm": {"r²SCAN+rVV10": [8.2, 6.8], "r²SCAN": [4.8, 6.3], "PBEsol": [7.7, 6.0], "LDA": [7.4, 5.7]}, "reversed_state's_energy_meV_per_formula_unit": {"r²SCAN+rVV10": 20.6, "r²SCAN": 20.8, "PBEsol": 21.0, "LDA": 21.9}, "antipolar_shift_near_halfway_A": {"r²SCAN+rVV10": 0.03, "r²SCAN": 0.03, "PBEsol": 0.02, "LDA": 0.02}, "r²SCAN+rVV10": {"polarisation_normal_to_the_film_uC_per_cm2": 31.5, "anions'_mean_travel_against_the_cations_A": 0.566, "effective_charge_of_an_anion_over_that_travel_e": -1.97, "images": {"charge_switched_uC_per_cm2": [0.0, 9.2, 18.7, 28.0, 36.1, 42.4, 47.3, 53.0, 59.6, 68.8, 78.4, 93.6, 105.6], "energy_meV_per_formula_unit": [0.0, 9.7, 24.6, 30.3, 28.1, 24.7, 23.3, 24.5, 30.2, 40.2, 45.3, 33.2, 20.6], "largest_force_left_eV_per_A": 0.08}}, "top": {"r²SCAN+rVV10": {"a_b_c_A": [5.215, 5.061, 5.075], "angles_deg": [87.9, 88.5, 88.3], "volume_per_cation_site_A3": 33.44, "by_element": {"Gd": {"coordination": 6.9, "bond_A": 2.293, "bader_charge_e": 2.19}, "Hf": {"coordination": 6.4, "bond_A": 2.114, "bader_charge_e": 2.73}, "Zr": {"coordination": 6.4, "bond_A": 2.13, "bader_charge_e": 2.69}, "O": {"coordination": 3.3, "bond_A": 2.129, "bader_charge_e": -1.36}}, "mean_anion_shifts_from_fluorite_A": {"tetragonal_along_a": 0.282, "polar_along_c": -0.131, "antipolar_along_c": 0.124}, "mean_stress_in_the_plane_GPa": -6.4}, "gap_eV": {"r²SCAN+rVV10": 4.0, "HSE06": 5.1}}}, "across the cation planes": {"motion": "The threefold oxygens go on through a plane of cations, by the Pbcm structure. That moves charge the opposite way to the other two routes.", "barrier_meV_per_formula_unit": {"r²SCAN+rVV10": 128.4, "r²SCAN": 141.3, "PBEsol": 132.3, "LDA": 128.7, "HSE06": 157.4}, "polarisation_uC_per_cm2": {"r²SCAN+rVV10": 64.4, "r²SCAN": 66.0, "PBEsol": 65.0, "LDA": 64.9}, "steepest_slope_as_a_field_there_and_back_MV_per_cm": {"r²SCAN+rVV10": [15.4, 14.4], "r²SCAN": [16.3, 15.5], "PBEsol": [15.6, 15.0], "LDA": [15.9, 14.9]}, "reversed_state's_energy_meV_per_formula_unit": {"r²SCAN+rVV10": 9.2, "r²SCAN": 10.2, "PBEsol": 9.6, "LDA": 9.2}, "r²SCAN+rVV10": {"polarisation_normal_to_the_film_uC_per_cm2": 38.4, "anions'_mean_travel_against_the_cations_A": 0.67, "effective_charge_of_an_anion_over_that_travel_e": -2.02, "images": {"charge_switched_uC_per_cm2": [0.0, 7.0, 16.4, 29.3, 46.0, 64.9, 83.0, 99.0, 112.2, 121.8, 128.7], "energy_meV_per_formula_unit": [0.0, 7.0, 35.2, 71.4, 110.9, 128.4, 114.0, 77.6, 38.3, 15.4, 9.2], "largest_force_left_eV_per_A": 0.04}}, "top": {"r²SCAN+rVV10": {"a_b_c_A": [5.252, 4.982, 4.997], "angles_deg": [89.7, 88.9, 88.7], "volume_per_cation_site_A3": 32.67, "by_element": {"Gd": {"coordination": 6.5, "bond_A": 2.309, "bader_charge_e": 2.19}, "Hf": {"coordination": 6.2, "bond_A": 2.104, "bader_charge_e": 2.71}, "Zr": {"coordination": 6.1, "bond_A": 2.118, "bader_charge_e": 2.67}, "O": {"coordination": 3.1, "bond_A": 2.106, "bader_charge_e": -1.35}}, "mean_anion_shifts_from_fluorite_A": {"tetragonal_along_a": 0.36, "polar_along_c": 0.611, "antipolar_along_c": 0.612}, "mean_stress_in_the_plane_GPa": -5.7}, "gap_eV": {"r²SCAN+rVV10": 3.84, "HSE06": 4.88}}}}, "easiest_uniform_route": {"r²SCAN+rVV10": "with the layers changing roles", "r²SCAN": "with the layers changing roles", "PBEsol": "with the layers changing roles", "LDA": "with the layers changing roles or by the tetragonal structure (within 2 meV)", "HSE06": "with the layers changing roles"}, "lowest_free_path_found": {"search": "PET-MAD relaxed 14 paths, towards 3 reversed states. The one that was kept, by its r²SCAN+rVV10 top, began as the route across the cation planes, taken by single rows of oxygen. It has 7 high summits in PET-MAD, of which r²SCAN+rVV10 refined 1.", "barrier_meV_per_formula_unit": {"r²SCAN+rVV10": 32.6, "r²SCAN": 33.8, "PBEsol": 30.7, "LDA": 32.9, "HSE06": 35.7}, "PET-MAD": {"deepest_well_on_the_way_under_both_polar_states_meV_per_formula_unit": 11}, "r²SCAN+rVV10": {"barrier_eV_per_cell": 1.04, "barrier_over_the_lowest_uniform_one": 0.72, "rows_of_oxygen_at_the_top": {"under a fifth of the way": 4, "on their way": 4, "over four fifths of the way": 0}}, "top": {"r²SCAN+rVV10": {"a_b_c_A": [5.192, 5.05, 5.108], "angles_deg": [87.7, 88.4, 88.7], "volume_per_cation_site_A3": 33.44, "by_element": {"Gd": {"coordination": 6.3, "bond_A": 2.28, "bader_charge_e": 2.19}, "Hf": {"coordination": 6.6, "bond_A": 2.117, "bader_charge_e": 2.72}, "Zr": {"coordination": 6.6, "bond_A": 2.133, "bader_charge_e": 2.68}, "O": {"coordination": 3.3, "bond_A": 2.127, "bader_charge_e": -1.35}}, "mean_anion_shifts_from_fluorite_A": {"tetragonal_along_a": 0.337, "polar_along_c": 0.424, "antipolar_along_c": 0.427}, "mean_stress_in_the_plane_GPa": -4.9}, "gap_eV": {"r²SCAN+rVV10": 3.68, "HSE06": 4.76}}}, "changes": {"from": "Hf0.5Zr0.5O2 with Gd on 6.25% of the cation sites and compensating vacancies on 1.56% of the O sites, as a (111) film at 0% biaxial strain", "the barrier to uniform reversal by the tetragonal structure, in meV per formula unit": {"r²SCAN+rVV10": -2.9, "r²SCAN": -4.5, "PBEsol": -4.0, "LDA": -3.4, "HSE06": -7.4, "methods_agree_on_the_sign": "yes"}, "the barrier to uniform reversal with the layers changing roles, in meV per formula unit": {"r²SCAN+rVV10": -3.3, "r²SCAN": -3.7, "PBEsol": -3.6, "LDA": -2.7, "HSE06": -6.4, "methods_agree_on_the_sign": "yes"}, "the barrier to uniform reversal across the cation planes, in meV per formula unit": {"r²SCAN+rVV10": -15.6, "r²SCAN": -13.3, "PBEsol": -13.3, "LDA": -16.2, "HSE06": -13.8, "methods_agree_on_the_sign": "yes"}, "the barrier on the lowest free path found, in meV per formula unit": {"r²SCAN+rVV10": -7.9, "r²SCAN": -6.1, "PBEsol": -7.0, "LDA": -1.5, "HSE06": -2.4, "methods_agree_on_the_sign": "too close to tell", "note": "The two paths lead to different reversed states, by different routes, which the methods can rank differently."}, "the polarisation that reverses by the tetragonal structure, in μC/cm²": {"r²SCAN+rVV10": 3.0, "r²SCAN": 3.0, "PBEsol": 2.6, "LDA": 2.3, "methods_agree_on_the_sign": "yes"}, "the polarisation that reverses across the cation planes, in μC/cm²": {"r²SCAN+rVV10": -1.6, "r²SCAN": -1.4, "PBEsol": -1.2, "LDA": -1.2, "methods_agree_on_the_sign": "yes"}}, "r²SCAN+rVV10_structure_at_the_top_with_the_layers_changing_roles": {"cell_A": [[10.426, 0.207, 0.163], [0.1, 10.121, 0.163], [0.1, 0.207, 10.148]], "fractional_positions": {"Gd": "0.0016 0.9966 0.0249; 0.2408 0.5034 0.2759", "Hf": "0.0097 0.9951 0.5267; 0.9921 0.2591 0.7760; 0.0135 0.4887 0.5281; 0.9848 0.7540 0.2757; 0.2666 0.2580 0.5296; 0.2646 0.7579 0.5314; 0.4993 0.2447 0.2782; 0.4936 0.2600 0.7815; 0.5094 0.5129 0.0129; 0.5094 0.4924 0.5264; 0.4907 0.7562 0.2768; 0.7455 0.9984 0.7812; 0.7576 0.2566 0.0264; 0.7641 0.2587 0.5335; 0.7572 0.7598 0.0294", "Zr": "0.9867 0.2568 0.2779; 0.0050 0.5006 0.0243; 0.9906 0.7536 0.7715; 0.2398 0.9972 0.2851; 0.2449 0.9962 0.7737; 0.2393 0.2347 0.0061; 0.2452 0.5048 0.7784; 0.2577 0.7612 0.0341; 0.5036 0.0063 0.0262; 0.5113 0.9952 0.5308; 0.4900 0.7578 0.7758; 0.7450 0.0044 0.2795; 0.7373 0.5041 0.2782; 0.7497 0.5041 0.7756; 0.7620 0.7589 0.5294", "O": "0.1604 0.1059 0.1302; 0.0779 0.1035 0.3686; 0.1726 0.1030 0.6130; 0.1096 0.1289 0.8748; 0.1080 0.3615 0.1448; 0.1363 0.3553 0.4090; 0.1156 0.3639 0.6540; 0.1408 0.3745 0.8959; 0.1537 0.6096 0.1071; 0.0773 0.6106 0.3790; 0.1642 0.6095 0.6229; 0.0860 0.6095 0.8684; 0.1139 0.8559 0.1598; 0.1447 0.8664 0.4079; 0.1104 0.8679 0.6520; 0.1463 0.8644 0.8943; 0.4026 0.1735 0.1230; 0.3358 0.1441 0.3769; 0.4220 0.1460 0.6318; 0.3517 0.1311 0.8763; 0.3999 0.3821 0.3934; 0.3620 0.3878 0.6507; 0.3902 0.3821 0.9165; 0.4039 0.6319 0.1358; 0.3373 0.6560 0.3818; 0.4148 0.6394 0.6326; 0.3448 0.6372 0.8846; 0.3584 0.8921 0.1501; 0.3979 0.8906 0.4016; 0.3620 0.8851 0.6499; 0.3943 0.8847 0.9021; 0.6473 0.1273 0.1369; 0.5883 0.1056 0.3808; 0.6715 0.1073 0.6253; 0.5986 0.1230 0.8821; 0.5787 0.3830 0.1508; 0.6461 0.3624 0.3992; 0.6112 0.3632 0.6497; 0.6425 0.3773 0.8987; 0.6526 0.6219 0.1278; 0.5799 0.6075 0.3766; 0.6629 0.6068 0.6216; 0.5984 0.6236 0.8763; 0.6025 0.8783 0.1518; 0.6443 0.8652 0.4007; 0.6133 0.8665 0.6555; 0.6391 0.8780 0.9058; 0.8947 0.1482 0.1388; 0.8318 0.1461 0.3831; 0.9237 0.1479 0.6267; 0.8440 0.1388 0.8798; 0.8439 0.3906 0.1459; 0.8921 0.3932 0.4007; 0.8630 0.3869 0.6510; 0.8936 0.3809 0.9010; 0.9081 0.6441 0.1278; 0.8247 0.6512 0.3701; 0.9126 0.6398 0.6261; 0.8390 0.6361 0.8833; 0.8479 0.8811 0.1543; 0.8964 0.8887 0.4005; 0.8595 0.8910 0.6467; 0.8845 0.8761 0.8930"}}, "run_times": ["tighter r²SCAN+rVV10 relaxations of the phases in our DFT code, 5 runs (95 atoms): 62 to 199 s each on 8 vCPUs (AMD EPYC, Intel Xeon).", "one route's r²SCAN+rVV10 relaxations and elastic bands in our DFT code, with starts and steps from PET-MAD, 4 runs (95 atoms): 811 to 2,792 s each on 8 vCPUs (AMD EPYC, Intel Xeon).", "a search for paths with PET-MAD, and its r²SCAN+rVV10 saddles in our DFT code, 2 runs (95 atoms): 954 to 1,218 s each on 16 vCPUs (AMD EPYC, Intel Xeon).", "r²SCAN+rVV10 single points in our DFT code, with a search for lower electronic states and Bader charges (95 atoms): 3,022 s on 8 vCPUs (Intel Xeon).", "the phases, bands and saddle relaxed again in r²SCAN, in our DFT code, with steps from PET-MAD (95 atoms): 3,331 s on 8 vCPUs (AMD EPYC).", "tighter r²SCAN relaxations of the phases in our DFT code (95 atoms): 325 s on 8 vCPUs (AMD EPYC).", "r²SCAN single points in our DFT code, with a search for lower electronic states (95 atoms): 624 s on 8 vCPUs (AMD EPYC).", "the phases, bands and saddle relaxed again in PBEsol, in our DFT code, with steps from PET-MAD (95 atoms): 1,142 s on 8 vCPUs (AMD EPYC).", "tighter PBEsol relaxations of the phases in our DFT code (95 atoms): 193 s on 8 vCPUs (Intel Xeon).", "PBEsol single points in our DFT code, with a search for lower electronic states (95 atoms): 554 s on 8 vCPUs (AMD EPYC).", "the phases, bands and saddle relaxed again in LDA, in our DFT code, with steps from PET-MAD (95 atoms): 5,487 s on 8 vCPUs (Intel Xeon).", "tighter LDA relaxations of the phases in our DFT code (95 atoms): 204 s on 8 vCPUs (Intel Xeon).", "LDA single points in our DFT code, with a search for lower electronic states (95 atoms): 415 s on 8 vCPUs (Intel Xeon).", "HSE06 single points in our DFT code, with a search for lower electronic states (95 atoms): 2,088 s on 16 vCPUs (AMD EPYC).", "r²SCAN+rVV10 single points in our DFT code, with a search for lower electronic states and Berry phases (95 atoms): 1,564 s on 8 vCPUs (AMD EPYC).", "r²SCAN single points in our DFT code, with a search for lower electronic states and Berry phases (95 atoms): 2,467 s on 8 vCPUs (AMD EPYC).", "PBEsol single points in our DFT code, with a search for lower electronic states and Berry phases (95 atoms): 2,576 s on 8 vCPUs (Intel Xeon).", "LDA single points in our DFT code, with a search for lower electronic states and Berry phases (95 atoms): 3,245 s on 8 vCPUs (Intel Xeon)."]}